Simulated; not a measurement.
{"formula": "PtCd", "space_group": "P4/mmm", "property": "electric field gradients and quadrupole couplings", "method": {"name": "r²SCAN", "program": "dft", "known_error": "These runs use's own PAW data, which differ from the ground state's."}, "notes": ["The gradients are for atoms at rest. Vzz is the tensor's principal value of largest size.", "Spin–orbit coupling is left out, which can move the gradients at and beside Pt. In our tests it moved some heavy elements' by next to nothing, and Bi's in Bi₂Se₃ by over half.", "We haven't compared a gradient at Pt with measurement, so the known error doesn't cover it."], "caution": "Some of these results are doubtful; see the notes after them.", "structure": {"cell": {"a": 2.978, "c": 3.838}, "sites": [["Pt", "1a", 0, 0, 0], ["Cd", "1d", 0.5, 0.5, 0.5]], "relaxed_in": "r²SCAN", "starting_structure": "a calculated one from the Materials Project"}, "values": {"sites": {"Pt": {"Vzz_1e21_V_per_m2": 16.5, "asymmetry": 0.0, "Vzz_axis": "along c"}, "Cd": {"Vzz_1e21_V_per_m2": -5.51, "asymmetry": 0.0}}}, "ground_state": {"method": "r²SCAN", "program": "dft", "energy_above_hull_meV_per_atom": 0, "magnetic_order": "none"}, "notes_on_the_results": {"notes": ["By Löwdin's projections in the DFT code, Pt's d orbitals hold 9.36 electrons, and dxy + dx²−y² − (dxz + dyz)/2 − dz² is −0.05, with z along the axis of Vzz. These counts move charge from anions to cations, so they compare only between sites with like neighbours, and to about 0.03 electron. A positive imbalance makes Vzz more positive, but uneven p orbitals, which aren't counted, often outweigh it.", "The gradient at Pt is what is left of large parts that cancel.", "At Cd, a coarser mesh of k-points may change the gradient by up to a quarter, or by 0.04 × 10²¹ V/m² where it is small."]}, "run_times": {"this_property": ["r²SCAN single point with electric field gradients (2 atoms, 29,160 k-points): 41 s on 4 vCPUs (Intel Xeon).", "r²SCAN single point with electric field gradients on a coarser k-mesh as a check (2 atoms, 10,830 k-points): 9 s on 4 vCPUs (AMD EPYC).", "r²SCAN single point (2 atoms, 5,808 k-points): 11 s on 4 vCPUs (AMD EPYC).", "Together these used 4.1 vCPU-minutes."]}}